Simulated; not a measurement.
{"formula": "Ta2O5", "space_group": "C2/c", "property": "point defect", "of": {"defect": "Ti on Ta's site"}, "method": {"name": "DD-RSH-CAM supercell at one k-point, with the atoms relaxed from where r²SCAN left them after a search in PBEsol, and corrected for its size, with r²SCAN's changes of energy in a larger supercell of 168 atoms", "program": "Our DFT code for the hybrid's energies, with VASP 6.6.1 for the search and the defect's orbitals, our DFT code for the band gap and the permittivities, and pydefect 0.10.1 for the correction", "known_error": "Four deep acceptors' levels were 0.4 to 1.2 eV deeper than measured; those tests had no larger supercell and no relaxation in the hybrid. Those checks against measurement, and any on this hybrid's levels in the notes, took its energies from VASP, and weren't repeated with our DFT code's, which are used here."}, "notes": ["Charges from +1 to −2 were calculated, in a supercell of 70 atoms whose images lie 9.7 Å apart. There, at one mean-value k-point, away from Γ, VASP relaxed 28 defect structures with PBEsol, and then, with r²SCAN, the best at each charge that the defect held. A relaxation stops, often at its first step in the second functional, once it is predicted to gain under 4 meV more in the first or 8 meV in the second, and that gain is counted. One that runs out of steps may have up to 50 meV left. The size correction (after Kumagai and Oba) uses a static permittivity of 20 to 47 by axis.", "Where Ti has a partly filled d or f shell, its levels are less sure, since its starting structures and spins are r²SCAN's, and a hybrid too can misplace such a shell.", "This Ti has no valence electron left to give once the defect's charge is −1, so at +1 the further holes are on the host's atoms, some of which may have formed a new bond. Only the nearest neighbours are listed, so longer bonds may be left out.", "The remaining notes are on the crystal's structure and ground state.", "In a wide-gap oxide of Ti, V, Nb, Ta, Mo or W, the gap in r²SCAN is typically 0 to 15% below the measured edge of absorption, by our tests."], "caution": "Some of these results are doubtful; see the notes after them.", "structure": {"cell": {"a": 12.82, "b": 4.867, "c": 5.534, "beta": 103.83}, "sites": [["Ta", "8f", 0.1403, 0.2463, 0.2653], ["O", "4e", 0, 0.1032, 0.25], ["O", "8f", 0.1103, 0.4452, 0.975], ["O", "8f", 0.2049, 0.0707, 0.6276]], "relaxed_in": "r²SCAN", "starting_structure": "a calculated one from the Open Quantum Materials Database"}, "values": {"host_band_gap_eV": 5.72, "stable_charges": null, "transition_levels": [{"charges": "+1/-1", "above_valence_band_eV": null, "below_conduction_band_eV": null}, {"charges": "-1/-2", "above_valence_band_eV": 4.62, "below_conduction_band_eV": 1.09}]}, "ground_state": {"method": "r²SCAN", "program": "our DFT code", "energy_above_hull_meV_per_atom": 0, "magnetic_order": "none"}, "notes_on_the_results": {"notes": ["VASP then relaxed the perfect cell and five of the defect's structures in DD-RSH-CAM, on the same lattice. The perfect cell's atoms moved by up to 0.07 Å, which gained 0.42 eV, and the defect's structures were given the same moves beforehand. The valence-band top is the perfect cell's highest level, moved by r²SCAN's step from its k-point to the true top. The gap of 5.72 eV is DD-RSH-CAM's by our DFT code on r²SCAN's structure, plus the 0.04 eV by which relaxing widened it at the cell's k-point. These values leave out spin–orbit coupling, which narrows the ground state's gap by 0.04 eV. DD-RSH-CAM's share of exact exchange falls from 100% at short range to 20% at long range, which is the inverse of the crystal's electronic permittivity, and is half way between at 0.3 Å. Where a band edge is made of d levels whose shell isn't full, DD-RSH-CAM's gap can be far too wide: by 1 to 3 eV in the monoxides from MnO to NiO (Liu et al., 2020, J. Phys.: Condens. Matter 32, 015502). In our tests it is 0.7 eV too wide in TiO₂, whose shell is empty, and in LiCoO₂, whose cobalt has no moment, it is 6.5 eV where HSE06 gives 4.2. Our DFT code then relaxed each of VASP's DD-RSH-CAM supercells further, with its own PAW files, starting from VASP's spins, and sought no other spin. The hybrid's structures, energies and forces, the potentials for its size corrections and the perfect cell's moves, gain and levels are all our DFT code's. VASP's runs give only the shapes and heights of the defect's orbitals, which decide whether a state counts, and the atoms' shares of the spin.", "The study in r²SCAN has these doubts. At a charge of +1, but for the move of the valence-band top to HSE06's, holes are bound hardly more deeply than in the perfect crystal, if at all, and may lie on the host. So that charge isn't counted. The charge 0 misses being stable by 0.14 eV. But its hole is taken to move with the valence-band top from r²SCAN to HSE06, which adds 0.72 eV, while those at +1 aren't, in much the same structure. So it may be stable, and its energy and levels aren't settled. Whether a charge more positive than 0 is stable isn't known, since that turns on an energy that this method can't give. The hybrid started only from its structures, so a level beside a charge of +1 isn't settled here either.", "With r²SCAN, VASP also relaxed the states that are stable or nearly so in a larger supercell, of 168 atoms whose images lie 12.8 Å apart, and corrected them likewise. That changed their energies by +0.05 eV at +1, −0.01 eV at 0, +0.03 eV at −1 and +0.10 eV at −2. DD-RSH-CAM wasn't run in that cell, and its energies at those charges are given the same changes.", "As the Fermi level rises through the gap, the defect's charge seems to go from +1 to −1, then −2. (+1/−1) isn't settled, and came out 1.83 eV above the valence-band top and 3.89 eV below the conduction-band bottom. It takes more than one electron at once, but there the charge 0 lies 0.06 eV higher, so near that a negative U isn't shown. (−1/−2) lies 4.62 eV above the valence-band top and 1.09 eV below the conduction-band bottom.", "Counting from the valence-band top, the study from r²SCAN's energies, in HSE06's gap of 4.7 eV, has (+1/−1) at 0.95 eV; (−1/−2) at 4.38 eV. That puts (+1/−1) 3.74 eV and (−1/−2) 0.31 eV below HSE06's conduction-band bottom. Not all of that study's levels are settled.", "At a charge of −1, it has 6 O at 1.76 to 2.17 Å, where Ta had 6 O at 1.82 to 2.14 Å. At a charge of −2, with one unpaired electron and 92% of the atoms' spin on one Ti, it has 6 O at 1.88 to 2.15 Å, where Ta had 6 O at 1.82 to 2.14 Å. At a charge of +1, it has 6 O at 1.77 to 2.29 Å, where Ta had 6 O at 1.82 to 2.14 Å, and one O atom has moved 0.7 Å off its site.", "The following capture's numbers are only for information, and aren't settled, since one of its two states isn't counted as stable. At a charge of 0 the defect can capture an electron from the conduction-band bottom, which frees 3.95 eV. The atoms then move, by 3.8 amu^½ Å in mass-weighted distance, and give 1.60 eV to phonons, so the emission peaks at 2.35 eV. Of that relaxation, 0.36 eV is the correction for the cell's size, mostly for the ions' polarisation beyond it. The motion and its forces are only those within the cell. By the forces that set off that motion, the phonons' mean energy is 55 meV, and so the Huang–Rhys factor is 29. That makes the band 0.70 eV wide at half its height in the cold, and 0.79 eV at 300 K. The two states' parabolas cross 0.86 eV up, which is the classical barrier to capture without light. Any error in DD-RSH-CAM's gap passes into these energies. This capture is at the level (0/−1), 1.77 eV above the valence-band top and 3.95 eV below the conduction-band bottom. That isn't among the levels above, since the state at a charge of 0 misses being stable by 0.06 eV where it comes nearest. In that state, with one unpaired electron and 77% of the atoms' spin on one O, it has 5 O at 1.76 to 2.14 Å, where Ta had 6 O at 1.82 to 2.14 Å."]}, "run_times": {"this_property": ["Our DFT code, r²SCAN DFPT permittivity and Born charges with their ground state (14 atoms, 60 k-points, 60-point k-mesh for the density and further k-points of its own for the field's response): 9 s on 16 vCPUs (Intel Xeon).", "Our DFT code, RPA@r²SCAN dielectric matrix at one q-point with its ground state (14 atoms, 6 k-points, 699 empty bands, 150 eV screening cutoff): 12 s on 16 vCPUs (AMD EPYC).", "Our DFT code, DD-RSH-CAM single point (14 atoms, 36 k-points): 28 s on 16 vCPUs (AMD EPYC).", "Our DFT code, DD-RSH-CAM's screened stand-in single point with band energies (14 atoms, 36 k-points, bands at 7 k-points): 66 s on 16 vCPUs (AMD EPYC).", "Our DFT code, r²SCAN single point (14 atoms, 60 k-points): 4 s on 4 vCPUs (AMD EPYC).", "Our DFT code, HSE06 single point with band energies (14 atoms, 36 k-points, bands at 7 k-points): 61 s on 16 vCPUs (AMD EPYC).", "Our DFT code, r²SCAN single point with band energies (14 atoms, 120 k-points, bands at 4 k-points): 8 s on 4 vCPUs (AMD EPYC).", "Our DFT code, r²SCAN DFPT Γ-point phonons, permittivity and Born charges with their ground state (14 atoms, 60 k-points, 60-point k-mesh for the density and further k-points of its own for the field's response): 23 s on 16 vCPUs (AMD EPYC).", "pydefect, finite-size charge corrections, 46 runs: 1 to 4 s each on 4 vCPUs (AMD EPYC), summing to 1.8 min.", "pydefect, finite-size charge corrections, 2 runs: 1 to 4 s each on 16 vCPUs.", "Our DFT code, DD-RSH-CAM single point of a supercell, 2 runs (70 atoms, 1 k-point): 54 s to 2.3 min each on 16 vCPUs (Intel Xeon).", "Our DFT code, DD-RSH-CAM further relaxation of a supercell's atoms, 6 runs (70 atoms, 1 k-point): from 3.8 min (4 steps) to 43 min (spin-polarised, 3 steps) on 16 vCPUs (Intel Xeon), summing to 71 min.", "Its runs, timed or not, include those on the perfect crystal, and the semilocal search for the defect's structures."]}}